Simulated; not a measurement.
{"material": "amorphous SiO₂/largely crystalline HfO₂ with an oxide layer of 75% Th and 25% Mg", "family": "dipole layers between amorphous silica and largely crystalline hafnia", "design": {"dopant": "Th", "codopant": "Mg", "share": 25}, "added_cations_1e14_per_cm2": {"Mg": 1.81, "Th": 5.44}, "method": "Learned potentials made this structure. NEP89 quenched the two films, and PET-MAD relaxed them, and then, with every mass set to 25 u, melted the middle of the stack at 5000 K, held it at 3200 K for 4.5 ps, cooled it to 1400 K in 9 ps and then to 100 K, and relaxed it. r²SCAN at 500 eV (PAW, Γ point, dipole correction) then relaxed it for up to 12 steps, towards 0.12 eV/Å. Atoms tagged 0 stayed where the potentials put them, and those tagged 2 moved as one body. The undoped stacks' and crystalline oxides' values were calculated beforehand in the DFT code, with the same PAW files. A threshold shift is the vacuum step of a blank, which is the same stack with a layer of HfO₂, less this stack's.", "check_against_measurements": "This method missed its check: for six elements, differences between mean shifts were 0.32 V off, where 0.25 was allowed and predicting no change gives 0.44. That supports a large change's direction, and not its size. The other quantities are unchecked. No measured shift was compared for Th.", "limits": "There is no silicon channel, gate metal or fixed charge, and the layer was put at the interface by hand. The potentials have no explicit long-range electrostatics. PET-MAD's energies favour large dipoles more than r²SCAN's do, so it probably exaggerates differences between layers. The slab's free faces can set its gap. The melt's height is fixed by an assumed volume for each oxide, which the added thickness mostly repeats.", "note": "This is one small glass. Its step scatters from glass to glass by 0.6 to 1.2 V, depending on the layer, so only the mean of many is a prediction. A state's shares are as the DFT code divides it among the atoms, and another division would give other shares.", "zero_of_the_shifts": "The blank only adds HfO₂ to HfO₂, which should shift nothing, yet its vacuum step lies 0.26 ± 0.05 V from that of the stack with no layer, for an unknown cause. So the zero of these shifts is unsure by about that much, and those from the blank were mostly more negative than the measured ones.", "threshold_shift_of_all_cells_V": {"mean": -0.426, "standard_error": 0.066, "cells": 126, "mean_from_the_stack_with_no_layer": -0.151}, "r2SCAN": {"vacuum_step_hafnia_less_silica_eV": -0.48, "slab_gap_eV": 3.808, "highest_filled_state_shares": {"Si": 0.0, "O": 0.95, "Hf": 0.05, "Th": 0.0, "Mg": 0.0}, "lowest_empty_state_shares": {"Si": 0.36, "O": 0.56, "Hf": 0.0, "Th": 0.07, "Mg": 0.0}, "threshold_shift_V": -1.125, "largest_force_left_eV_per_angstrom": 0.058, "dopants": {"Mg": {"effective_coordination_number": 4.54, "oxygen_bond_angstrom": 2.062, "share_of_its_oxygens_on_Si": 0.6, "share_of_its_oxygens_on_Hf": 0.5}, "Th": {"effective_coordination_number": 5.47, "oxygen_bond_angstrom": 2.344, "share_of_its_oxygens_on_Si": 0.56, "share_of_its_oxygens_on_Hf": 0.53}}, "Si_O_Si_bridges": 38, "oxygens_on_one_Si": 19, "O_O_bonds": 0}, "structure_from_the_learned_potentials": {"cell_angstrom": [10.5, 10.5, 30.0], "elements": "Si Si O O Si O O Si O Si Si Si O O O O Si Si O O O O Si O O O O O Si O Si O O O O O Si O Si O Si O O O O O O O O O Si O Si Si Si Si O Si O O O O O Si Si O O O O O O Si O Hf O Hf O O O O O O O O O Hf O Hf Hf O O O O O O Hf Hf O Hf Hf O O O O O O Hf Hf O Hf Hf Hf O O Hf O Hf O O Hf O Hf O O Hf Hf O Hf O O O O O O Hf O O O O Hf O Hf O O Th O Th O O Mg O Mg Th O Th O O O O O O O Th Th O O", "tags": "0110000100011010001011010101101001010110101110000001011100011110110101012221211111212112122112121111211222211121222122222222121122211122112211111111111111111111111111", "positions_angstrom": [[4.136, 7.156, 6.616], [7.426, 10.496, 12.793], [7.402, 5.961, 17.183], [8.192, 3.64, 8.935], [0.783, 10.255, 6.268], [3.46, 0.611, 9.3], [5.888, 6.121, 8.835], [1.015, 6.984, 15.668], [10.328, 5.417, 8.213], [1.398, 2.364, 6.762], [1.23, 7.497, 6.188], [7.703, 10.066, 15.811], [8.099, 9.382, 11.771], [1.045, 3.868, 6.338], [3.378, 4.745, 11.29], [9.166, 0.664, 9.134], [3.33, 0.616, 7.693], [4.938, 7.411, 9.232], [4.224, 0.028, 16.726], [4.761, 0.127, 7.154], [4.217, 5.301, 14.599], [7.146, 9.858, 14.284], [5.347, 4.935, 7.813], [3.445, 0.509, 11.795], [4.253, 4.158, 8.722], [5.409, 3.761, 16.625], [7.31, 9.97, 7.369], [1.041, 6.381, 10.378], [9.452, 8.471, 11.373], [4.71, 5.647, 6.497], [8.853, 3.565, 10.398], [0.608, 2.029, 8.143], [0.932, 1.259, 5.633], [1.119, 0.456, 10.236], [3.703, 7.352, 8.175], [1.072, 5.494, 12.678], [5.804, 9.42, 7.438], [4.866, 2.505, 10.7], [8.179, 2.912, 13.086], [8.168, 1.87, 6.988], [0.057, 1.394, 9.528], [9.794, 10.191, 6.865], [6.594, 6.5, 14.521], [6.055, 0.65, 12.22], [1.559, 7.31, 17.182], [0.265, 6.257, 5.744], [1.03, 7.616, 7.817], [5.348, 8.243, 6.37], [2.071, 10.156, 7.287], [5.714, 8.797, 8.941], [7.937, 3.423, 7.361], [10.14, 2.595, 10.506], [8.584, 0.428, 7.612], [2.624, 10.427, 10.524], [4.171, 3.863, 10.299], [10.46, 5.896, 11.604], [6.418, 3.913, 7.184], [10.377, 4.962, 6.651], [2.784, 7.264, 5.76], [4.627, 7.176, 10.777], [0.157, 9.256, 12.094], [7.763, 3.16, 11.514], [7.031, 3.455, 14.078], [0.256, 6.779, 8.982], [4.676, 1.525, 12.069], [9.452, 7.034, 12.2], [2.973, 2.084, 7.064], [9.685, 7.9, 9.774], [0.846, 8.879, 5.417], [9.446, 4.992, 10.783], [8.918, 4.305, 6.406], [5.022, 6.712, 14.785], [3.551, 0.285, 24.519], [10.171, 7.283, 23.055], [6.037, 2.033, 22.755], [6.777, 4.167, 17.888], [6.035, 5.532, 22.762], [7.378, 7.742, 19.485], [9.325, 10.284, 15.72], [7.039, 2.725, 19.271], [5.207, 5.58, 18.7], [9.748, 1.966, 18.747], [0.786, 9.031, 22.763], [9.868, 3.492, 20.845], [0.783, 5.534, 22.768], [0.792, 7.39, 19.171], [8.468, 1.255, 13.133], [2.258, 2.034, 24.147], [2.702, 1.41, 16.681], [8.8, 3.782, 24.524], [8.76, 2.038, 22.56], [1.653, 3.279, 17.533], [1.564, 5.426, 15.422], [3.513, 2.04, 22.563], [4.008, 1.957, 18.443], [10.171, 3.783, 23.052], [0.715, 3.691, 19.309], [8.473, 3.578, 16.745], [6.21, 7.438, 17.945], [8.524, 1.954, 20.449], [6.036, 9.032, 22.76], [4.474, 0.339, 20.702], [3.155, 3.021, 15.524], [3.512, 9.031, 22.566], [3.549, 3.782, 24.522], [8.758, 5.532, 22.567], [2.257, 5.532, 24.152], [0.607, 0.228, 19.249], [2.615, 4.198, 19.845], [8.649, 8.897, 20.397], [2.257, 9.031, 24.15], [9.496, 1.756, 16.7], [8.8, 0.285, 24.514], [8.798, 7.283, 24.525], [7.506, 9.031, 24.148], [10.133, 7.521, 20.883], [10.174, 0.283, 23.047], [6.358, 3.782, 24.573], [3.508, 5.532, 22.565], [7.508, 2.034, 24.144], [3.548, 7.282, 24.52], [4.924, 0.283, 23.049], [6.361, 0.285, 24.573], [1.108, 3.781, 24.579], [4.041, 5.55, 20.438], [7.506, 5.531, 24.15], [2.642, 6.98, 19.927], [3.545, 2.233, 20.39], [1.111, 0.284, 24.573], [1.108, 7.285, 24.583], [6.358, 7.283, 24.576], [9.908, 6.918, 15.48], [4.909, 7.3, 21.002], [6.992, 9.019, 16.829], [4.92, 3.782, 23.048], [8.76, 9.029, 22.565], [4.842, 3.727, 20.955], [7.5, 0.151, 19.956], [0.786, 2.035, 22.76], [4.921, 7.281, 23.049], [1.692, 8.091, 14.655], [3.732, 8.853, 20.402], [9.944, 9.052, 18.821], [1.651, 1.785, 20.055], [0.528, 10.417, 14.004], [4.922, 8.858, 18.791], [5.786, 0.461, 18.334], [7.428, 1.017, 16.585], [2.589, 8.848, 10.762], [3.449, 9.029, 15.474], [0.247, 2.148, 15.246], [5.121, 3.482, 14.639], [3.201, 4.872, 16.896], [4.655, 7.195, 16.332], [8.397, 5.384, 15.114], [0.918, 0.649, 17.324], [0.26, 5.525, 18.838], [9.867, 0.303, 20.907], [1.123, 1.658, 12.808], [1.984, 9.374, 19.602], [4.261, 2.499, 13.235], [9.46, 3.842, 13.503], [2.942, 7.157, 12.107], [1.575, 3.423, 13.785], [4.306, 7.859, 13.846], [2.411, 0.226, 15.012]]}, "structure_after_r2SCAN": {"cell_angstrom": [10.5, 10.5, 30.0], "elements": "Si Si O O Si O O Si O Si Si Si O O O O Si Si O O O O Si O O O O O Si O Si O O O O O Si O Si O Si O O O O O O O O O Si O Si Si Si Si O Si O O O O O Si Si O O O O O O Si O Hf O Hf O O O O O O O O O Hf O Hf Hf O O O O O O Hf Hf O Hf Hf O O O O O O Hf Hf O Hf Hf Hf O O Hf O Hf O O Hf O Hf O O Hf Hf O Hf O O O O O O Hf O O O O Hf O Hf O O Th O Th O O Mg O Mg Th O Th O O O O O O O Th Th O O", "tags": "0110000100011010001011010101101001010110101110000001011100011110110101012221211111212112122112121111211222211121222122222222121122211122112211111111111111111111111111", "positions_angstrom": [[4.136, 7.156, 6.616], [7.44, 10.362, 12.696], [7.545, 5.714, 17.065], [8.192, 3.64, 8.935], [0.783, 10.255, 6.268], [3.46, 0.611, 9.3], [5.888, 6.121, 8.835], [1.129, 6.802, 15.466], [10.328, 5.417, 8.213], [1.398, 2.364, 6.762], [1.23, 7.497, 6.188], [7.789, 9.859, 15.678], [8.033, 9.255, 11.64], [1.045, 3.868, 6.338], [3.324, 4.604, 11.284], [9.166, 0.664, 9.134], [3.33, 0.616, 7.693], [4.938, 7.411, 9.232], [4.349, -0.21, 16.598], [4.761, 0.127, 7.154], [4.3, 5.129, 14.448], [7.18, 9.695, 14.168], [5.347, 4.935, 7.813], [3.51, 0.382, 11.743], [4.253, 4.158, 8.722], [5.519, 3.559, 16.496], [7.31, 9.97, 7.369], [1.033, 6.344, 10.363], [9.42, 8.409, 11.295], [4.71, 5.647, 6.497], [8.869, 3.53, 10.381], [0.608, 2.029, 8.143], [0.932, 1.259, 5.633], [1.135, 0.411, 10.174], [3.703, 7.352, 8.175], [1.064, 5.389, 12.64], [5.804, 9.42, 7.438], [4.898, 2.424, 10.615], [8.251, 2.725, 13.008], [8.168, 1.87, 6.988], [0.072, 1.374, 9.52], [9.794, 10.191, 6.865], [6.716, 6.273, 14.402], [6.093, 0.574, 12.15], [1.684, 7.231, 16.943], [0.265, 6.257, 5.744], [1.03, 7.616, 7.817], [5.348, 8.243, 6.37], [2.071, 10.156, 7.287], [5.714, 8.797, 8.941], [7.937, 3.423, 7.361], [10.197, 2.609, 10.473], [8.584, 0.428, 7.612], [2.626, 10.35, 10.493], [4.156, 3.776, 10.276], [10.462, 5.843, 11.581], [6.418, 3.913, 7.184], [10.377, 4.962, 6.651], [2.784, 7.264, 5.76], [4.623, 7.138, 10.764], [0.094, 9.264, 11.959], [7.79, 3.017, 11.458], [7.117, 3.242, 14.018], [0.256, 6.779, 8.982], [4.715, 1.428, 11.975], [9.496, 7.01, 12.172], [2.973, 2.084, 7.064], [9.646, 7.841, 9.712], [0.846, 8.879, 5.417], [9.387, 4.975, 10.796], [8.918, 4.305, 6.406], [5.148, 6.509, 14.671], [3.665, -0.011, 24.333], [10.285, 6.987, 22.87], [6.151, 1.737, 22.57], [6.874, 3.935, 17.773], [6.149, 5.236, 22.577], [7.503, 7.46, 19.355], [9.406, 10.081, 15.558], [7.162, 2.449, 19.105], [5.341, 5.314, 18.557], [9.861, 1.689, 18.573], [0.9, 8.735, 22.577], [9.983, 3.227, 20.666], [0.897, 5.238, 22.583], [0.934, 7.155, 18.955], [8.535, 1.076, 13.021], [2.372, 1.738, 23.962], [2.829, 1.185, 16.526], [8.913, 3.486, 24.338], [8.874, 1.742, 22.374], [1.768, 3.017, 17.384], [1.667, 5.227, 15.311], [3.627, 1.744, 22.378], [4.125, 1.733, 18.284], [10.284, 3.487, 22.866], [0.833, 3.425, 19.147], [8.597, 3.348, 16.623], [6.344, 7.194, 17.804], [8.644, 1.668, 20.272], [6.15, 8.736, 22.574], [4.578, 0.062, 20.517], [3.266, 2.838, 15.409], [3.625, 8.735, 22.381], [3.663, 3.486, 24.336], [8.871, 5.236, 22.381], [2.371, 5.236, 23.966], [0.726, -0.048, 19.048], [2.715, 3.924, 19.71], [8.79, 8.622, 20.216], [2.371, 8.735, 23.965], [9.597, 1.545, 16.541], [8.914, -0.011, 24.328], [8.912, 6.987, 24.34], [7.62, 8.735, 23.962], [10.286, 7.239, 20.674], [10.288, -0.013, 22.861], [6.472, 3.486, 24.387], [3.622, 5.236, 22.38], [7.622, 1.738, 23.958], [3.662, 6.986, 24.334], [5.038, -0.013, 22.863], [6.474, -0.011, 24.387], [1.222, 3.485, 24.393], [4.16, 5.267, 20.284], [7.62, 5.235, 23.964], [2.803, 6.692, 19.641], [3.637, 1.957, 20.225], [1.225, -0.012, 24.388], [1.222, 6.989, 24.397], [6.472, 6.987, 24.39], [10.026, 6.753, 15.302], [5.009, 7.016, 20.831], [7.127, 8.781, 16.693], [5.034, 3.486, 22.862], [8.874, 8.733, 22.379], [4.955, 3.439, 20.774], [7.624, -0.124, 19.783], [0.9, 1.739, 22.574], [5.035, 6.985, 22.864], [1.814, 7.831, 14.363], [3.848, 8.566, 20.21], [10.056, 8.79, 18.622], [1.751, 1.512, 19.875], [0.623, 10.306, 13.878], [5.062, 8.606, 18.637], [5.904, 0.224, 18.201], [7.517, 0.797, 16.459], [2.548, 8.777, 10.736], [3.59, 8.831, 15.362], [0.363, 1.956, 15.101], [5.212, 3.314, 14.529], [3.297, 4.645, 16.808], [4.79, 6.948, 16.231], [8.521, 5.159, 15.029], [1.049, 0.395, 17.136], [0.499, 5.271, 18.572], [9.996, 0.022, 20.722], [1.235, 1.522, 12.672], [2.097, 9.095, 19.421], [4.277, 2.426, 13.112], [9.545, 3.636, 13.406], [2.952, 7.064, 12.131], [1.707, 3.287, 13.642], [4.455, 7.703, 13.78], [2.559, 0.016, 14.856]]}, "run_times": ["melt and quench of 2 cells with the learned potential PET-MAD, 64 runs (166 atoms): 3,061 to 6,061 s each on 4 vCPUs (AMD EPYC, Intel Xeon).", "r²SCAN relaxation, 127 runs (166 atoms): 162 to 914 s each on 16 vCPUs (AMD EPYC, Intel Xeon).", "HSE06 single point, 4 runs (166 atoms): 492 to 948 s each on 16 vCPUs (AMD EPYC, Intel Xeon)."]}